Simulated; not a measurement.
{"formula": "CaHf(PO4)2", "space_group": "C2/m", "property": "large polarons", "method": {"name": "r²SCAN, by Fröhlich's model and Feynman's solution of it, from the band masses, the Born charges and the vibrations at Γ", "program": "dft", "known_error": "In our tests on six simple semiconductors and halides, the electrons' coupling lay within 20% of the value that follows from measurements in five (listed by Devreese, arXiv:cond-mat/0004497) and was half of it in CuCl (whose measured phonon we took from memory), and holes, edges of d or f bands and compounds of Pb, Bi or Po weren't tested."}, "notes": ["Spin–orbit coupling is left out. Where an edge is made of the levels of Hf, other than s levels, it can change that carrier's mass severalfold, and the other values change with the mass.", "Masses are in electron masses, at the polar phonons' energy from each band edge, and α is the Fröhlich coupling. The model leaves out short-range forces, which can trap a carrier whatever its α.", "Here k is in the reciprocal vectors of the cell that is given.", "The remaining notes are on the crystal's structure and ground state.", "The gap in r²SCAN is typically 20 to 30% too narrow, by our tests."], "caution": "Some of these results are doubtful; see the notes after them.", "structure": {"cell": {"a": 8.19, "b": 5.335, "c": 7.172, "beta": 89.69}, "sites": [["Ca", "2a", 0, 0, 0], ["Hf", "2c", 0, 0, 0.5], ["P", "4i", 0.3575, 0, 0.2641], ["O", "4i", 0.2396, 0, 0.4313], ["O", "4i", 0.2763, 0, 0.0777], ["O", "8j", 0.033, 0.2621, 0.7147]], "relaxed_in": "r²SCAN", "starting_structure": "a calculated one, made by putting other elements into a structure from the Materials Project or the Crystallography Open Database and relaxing it with the learned potential PET-OMat"}, "values": {"electron_frohlich_coupling": 6.24, "electron_polaron_binding_meV": null, "electron_polaron_mass_m_e": null, "hole_frohlich_coupling": 12.9, "hole_polaron_binding_meV": null, "hole_polaron_mass_m_e": null, "mean_longitudinal_polar_phonon_meV": 48}, "ground_state": {"method": "r²SCAN", "program": "dft", "energy_above_hull_meV_per_atom": 35, "magnetic_order": "none"}, "notes_on_the_results": {"notes": ["ε∞ is 2.90 and ε₀ is too large to be sure of, and 1/ε∞ − 1/ε₀, as a mean over directions, is 0.275. The longitudinal polar modes that screen most lie between 8 and 147 meV. One mean stands for them only roughly.", "Electrons, at the zone-boundary point k = (1, 0, 0): the conductivity mass is 1.4, and α uses ⟨√m⟩² = 1.5. Summed over the polar modes, α is 6.24, and with a mean phonon of 48 meV the length √(ħ/2mω) is 7.3 Å. The polaron is bound by 339 meV, and its mass is 17. The polaron's binding and mass count as no value, since so strongly coupled a carrier may well trap itself and hop, which a large polaron's model doesn't describe.", "Holes, at the zone-boundary point k = (1, 0, 0): the conductivity mass is 4.4, and α uses ⟨√m⟩² = 7.1. Summed over the polar modes, α is 12.87, and with a mean phonon of 51 meV the length √(ħ/2mω) is 3.2 Å. The polaron is bound by 1040 meV, and its mass is 10000. With the band's anisotropy, the coupling is taken to add to the polaron's mass as α = 19.04 would in a round band. By direction and band, the masses run from about 2.2 to 190 or more, so one mass stands for them only roughly. The polaron's binding and mass count as no value, since so strongly coupled a carrier may well trap itself and hop, which a large polaron's model doesn't describe.", "The remaining notes are on the crystal's structure and ground state.", "The crystal lies 35 meV per atom above another structure of this formula, one built by analogy with a form of CaZrP₂O₈, in space group Pnma."]}, "run_times": {"this_property": ["r²SCAN DFPT Γ-point phonons, permittivity and Born charges with their ground state (12 atoms, 60 k-points, further k-points of its own for the field's response): 17 s on 16 vCPUs (AMD EPYC).", "r²SCAN single point with band energies, 3 runs (12 atoms, 60 k-points): from 10 s (bands at 30 k-points) to 18 s (bands at 105 k-points) on 4 vCPUs (AMD EPYC), summing to 38 s.", "Together these used 7.1 vCPU-minutes."]}}